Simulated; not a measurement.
{"formula": "Sc2CoPdGa4", "space_group": "Amm2", "property": "electric field gradients and quadrupole couplings", "method": {"name": "r²SCAN", "program": "our DFT code", "known_error": "In our tests on 74 crystals, none a known magnet or with a U, 83 quadrupole couplings lay typically 10% from the measured ones, but small ones can be far off, and in four salts with nearly degenerate d orbitals Fe's Mössbauer splittings were mostly 1.6 to 3 times too large."}, "notes": ["The gradients are for atoms at rest. Vzz is the tensor's principal value of largest size. A coupling is the size of eQVzz/h, for the isotope's tabulated quadrupole moment Q (Stone, IAEA, INDC(NDS)-0833, 2021). A site's number counts its element's sites in the structure's order.", "The gradient at Pd is what is left of large parts that cancel. In our repeats of gradients over 0.3 × 10²¹ V/m² that passed our other checks, our DFT code's and VASP's sizes differed by over a quarter at 3 of 36 sites of Pd and 12 of 55 of Pt.", "The gradients are those of the magnetic state, whose order, uneven filling of the orbitals or slight distortion can give a site a gradient or an asymmetry that the structure's symmetry forbids. Where it makes a site's atoms differ, the largest is given. An NQR line leaves out the hyperfine field of that order, which would split it.", "The remaining notes are on the crystal's structure and ground state.", "r²SCAN puts the magnetic metals Cr, Fe and Co too low in energy beside many of their compounds, so one that has been made can seem unstable, most of all where that element is among its competing phases.", "r²SCAN can give a metal moments that are too large, or that the real one lacks, and can choose the wrong order."], "caution": "Some of these results are doubtful; see the notes after them.", "values": {"sites": {"Sc1": {"Vzz_1e21_V_per_m2": -2.39, "asymmetry": 0.94, "isotope": "45Sc", "quadrupole_coupling_size_MHz": 12.7, "highest_NQR_line_MHz": 2.46}, "Sc2": {"Vzz_1e21_V_per_m2": -1.67, "asymmetry": 0.67, "isotope": "45Sc", "quadrupole_coupling_size_MHz": 8.88, "highest_NQR_line_MHz": 1.81}, "Co": {"Vzz_1e21_V_per_m2": -3.96, "asymmetry": 0.99, "isotope": "59Co", "quadrupole_coupling_size_MHz": 40.2, "highest_NQR_line_MHz": 7.71}, "Pd": {"Vzz_1e21_V_per_m2": 4.96, "asymmetry": 0.02, "isotope": "105Pd", "quadrupole_coupling_size_MHz": 79.1, "highest_NQR_line_MHz": 23.7}, "Ga1": {"Vzz_1e21_V_per_m2": 5.37, "asymmetry": 0.33, "Vzz_axis": "at 80° to its shortest bond (to Ga)", "isotope": "69Ga", "quadrupole_coupling_size_MHz": 22.2, "highest_NQR_line_MHz": 11.3}, "Ga2": {"Vzz_1e21_V_per_m2": 3.74, "asymmetry": 0.7, "Vzz_axis": "towards a neighbouring Ga", "isotope": "69Ga", "quadrupole_coupling_size_MHz": 15.5, "highest_NQR_line_MHz": 8.33}}}, "structure": {"cell": {"a": 6.432, "b": 4.151, "c": 9.664}, "sites": [["Sc", "2a", 0, 0, 0], ["Sc", "2b", 0.5, 0, 0.1596], ["Co", "2a", 0, 0, 0.2844], ["Pd", "2b", 0.5, 0, 0.8743], ["Ga", "4c", 0.1935, 0, 0.7094], ["Ga", "4c", 0.2919, 0, 0.4439]], "relaxed_in": "r²SCAN", "starting_structure": "a calculated one from the Open Quantum Materials Database"}, "ground_state": {"method": "r²SCAN", "program": "our DFT code", "energy_above_hull_meV_per_atom": 33, "magnetic_order": "antiferromagnetic"}, "notes_on_the_results": {"notes": ["By Löwdin's projections, Ga1's p orbital along the axis of Vzz holds 0.75 electrons, and the two across it 0.88 each on average; Ga2's p orbital along the axis of Vzz holds 0.76 electrons, and the two across it 0.85 each on average. These counts move charge from anions to cations, so they compare only between sites with like neighbours, and to about 0.03 electron. In our tests an imbalance of under 0.2 electron followed the gradient poorly.", "At Sc1, Sc2, Co and Pd, a coarser mesh of k-points may change the gradient by up to a quarter, or by 0.04 × 10²¹ V/m² where it is small.", "Where the asymmetry is near 1, Vzz's sign and axis say little."]}, "run_times": {"this_property": ["Our DFT code, r²SCAN single point with electric field gradients, 2 runs (16 atoms, spin-polarised): 2.1 min (360 k-points) and 3.6 min (768 k-points) on 16 vCPUs (AMD EPYC).", "Our DFT code, r²SCAN single point (16 atoms, 384 k-points, spin-polarised): 2.3 min on 16 vCPUs (AMD EPYC).", "Together these used 2.1 vCPU-hours."]}}